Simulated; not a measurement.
{"formula": "Hf2Hg", "space_group": "I4/mmm", "property": "Raman spectrum", "method": {"name": "harmonic modes at Γ, from force constants by perturbation theory in r²SCAN", "program": "The DFT code, with our own scripts for the modes and their symmetries", "known_error": "In our tests on 8 metals, half of 23 measured Raman lines were met within 2.1%, but three were 13 to 15% off."}, "notes": ["The lines' areas aren't calculated.", "The k-points can move a metal's low modes far: in our tests a denser mesh raised one by half in one metal, and made a large imaginary one real in another.", "The values leave out spin–orbit coupling."], "caution": "Some of these results are doubtful; see the notes after them.", "values": {"lines_allowed_by_symmetry": 2, "strongest_line_cm-1": null, "strongest_line_percent_of_area": null, "strongest_line_efficiency_1e-9_per_cm_per_sr": null, "total_efficiency_1e-9_per_cm_per_sr": null, "lines": [{"frequency_cm-1": 135, "symmetry": "Eg", "kinetic_energy_and_motion": "Hf 100%"}, {"frequency_cm-1": 160, "symmetry": "A1g", "kinetic_energy_and_motion": "Hf 100%"}], "optical_modes_by_where_symmetry_allows_them": {"Raman": "A1g + Eg", "infrared": "A2u + Eu"}}, "structure": {"cell": {"a": 3.343, "c": 11.549}, "sites": [["Hf", "4e", 0, 0, 0.3347], ["Hg", "2a", 0, 0, 0]], "relaxed_in": "r²SCAN", "starting_structure": "a calculated one from the Materials Project"}, "ground_state": {"method": "r²SCAN", "program": "dft", "energy_above_hull_meV_per_atom": 0, "magnetic_order": "none"}, "notes_on_the_results": {"notes": ["In r²SCAN the crystal has no gap, so any laser would be in resonance.", "A separate calculation of its harmonic spectrum, by frozen waves, found no imaginary mode at its own wavevectors."]}, "run_times": {"this_property": ["r²SCAN DFPT Γ-point phonons with their ground state (3 atoms, 3,087 k-points): 3.4 min on 16 vCPUs (Intel Xeon)."]}}